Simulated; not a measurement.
{"formula": "C21H30AgF6Sb", "space_group": "R3", "property": "band gap under pressure", "method": {"name": "r²SCAN+rVV10, from cells of slightly less and more volume with the shape and atoms relaxed, at 0 K", "program": "dft", "known_error": "In our tests of r²SCAN on nine mostly stiff crystals without moments, the gap's dE/d ln V was on average 1.0 eV from the measured one and its dE/dP 7 meV per GPa, though a soft crystal's error per GPa can be many times that."}, "notes": ["Its molecules, chains or layers are only weakly bound to one another, so the modulus, and any slope per GPa, is rough.", "The slopes leave out spin–orbit coupling, which can change them.", "The remaining notes are on the crystal's structure and ground state.", "r²SCAN+rVV10 puts Cu's and Ag's filled d levels too high, so such a compound's gap is typically 0.6 to 1.1 eV too narrow, and can close."], "caution": "Some of these results are doubtful; see the notes after them.", "structure": {"cell": {"a": 11.29, "c": 13.881}, "sites": [["Ag", "3a", 0, 0, 0.0015], ["C", "9b", 0.0018, 0.2463, 0.5722], ["C", "9b", 0.0829, 0.4048, 0.5609], ["C", "9b", 0.0961, 0.8847, 0.594], ["C", "9b", 0.1054, 0.751, 0.5932], ["C", "9b", 0.1324, 0.4542, 0.6619], ["C", "9b", 0.1907, 0.7655, 0.681], ["C", "9b", 0.2135, 0.4236, 0.5118], ["Sb", "3a", 0, 0, 0.2834], ["H", "9b", 0.0073, 0.6568, 0.5873], ["H", "9b", 0.0264, 0.4471, 0.5254], ["H", "9b", 0.0267, 0.8791, 0.5373], ["H", "9b", 0.0653, 0.2609, 0.0486], ["H", "9b", 0.0574, 0.8989, 0.6626], ["H", "9b", 0.1189, 0.3768, 0.2952], ["H", "9b", 0.1339, 0.4167, 0.1717], ["H", "9b", 0.1483, 0.7282, 0.752], ["H", "9b", 0.1359, 0.0945, 0.8343], ["H", "9b", 0.1756, 0.8073, 0.4436], ["F", "9b", 0.0774, 0.9207, 0.2027], ["F", "9b", 0.1593, 0.0816, 0.3609]], "relaxed_in": "r²SCAN+rVV10", "starting_structure": "a measured one from the Crystallography Open Database"}, "values": {"gap_slope_with_pressure_meV_per_GPa": -113, "gap_slope_with_log_volume_eV": 1.55, "least_direct_gap_slope_with_log_volume_eV": 1.5, "hydrostatic_bulk_modulus_GPa": 13.7}, "ground_state": {"method": "r²SCAN+rVV10", "program": "dft", "energy_above_hull_meV_per_atom": 124, "band_gap_eV": 3.79, "band_gap_with_spin_orbit_eV": 3.8, "magnetic_order": "none"}, "notes_on_the_results": {"notes": ["With 2% less and more volume (steps of 0.02 in ln V), and the shape and atoms relaxed, the pressure changes by +0.30 and −0.25 GPa, which is a bulk modulus of 13.7 GPa. Each 1% of volume changes a by 0.30% and c by 0.40%.", "The r²SCAN+rVV10 gap changes by −31 meV when squeezed and by +32 meV when stretched, so dE/d ln V is 1.55 eV and dE/dP is −113.2 meV per GPa.", "The least direct gap changes by −30 meV when squeezed and by +31 meV when stretched, so its dE/d ln V is 1.50 eV and its dE/dP is −109.5 meV per GPa.", "Its elastic constants didn't settle whether the structure is mechanically stable, and these results are for it with its symmetry kept.", "The remaining notes are on the crystal's structure and ground state.", "Its volume ends 5% smaller than in the measured structure from which it began. The calculation leaves out thermal and zero-point expansion."]}, "run_times": {"this_property": ["r²SCAN+rVV10 relaxation in a fixed cell, 7 runs (59 atoms, 81 k-points): from 13 s (1 step) to 2.2 min (7 steps) on 16 vCPUs, summing to 6.8 min.", "r²SCAN+rVV10 single point with band energies, 3 runs (59 atoms, 3×3×3 k-mesh, bands at 29 k-points): 11 to 30 s each on 16 vCPUs, summing to 54 s.", "Together these used 2.1 vCPU-hours."]}}